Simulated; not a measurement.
{"formula": "Sr3Ni4Ir2", "space_group": "C2/m", "property": "Mössbauer parameters", "of": {"nucleus": "193Ir"}, "method": {"name": "r²SCAN", "program": "dft", "known_error": "These runs use the DFT code's usual PAW data, as the ground state did."}, "notes": ["The hyperfine field rests on the calculated magnetic order, leaves out its orbital and dipolar parts, which can be as large, and isn't given as a value. It has hardly been tested at this nucleus, and may be several times off.", "Spin–orbit coupling is left out, which can move the gradients at and beside Ir. In our tests it moved some heavy elements' by next to nothing, and Bi's in Bi₂Se₃ by over half.", "The gradients are those of the magnetic state, whose order, uneven filling of the orbitals or slight distortion can give a site a gradient or an asymmetry that the structure's symmetry forbids."], "caution": "The crystal's structure or ground state is in some doubt; see the notes after the results.", "structure": {"cell": {"a": 10.621, "b": 4.224, "c": 8.307, "beta": 104.82}, "sites": [["Sr", "2a", 0, 0, 0], ["Sr", "4i", 0.3729, 0, 0.6225], ["Ni", "4i", 0.0889, 0, 0.6445], ["Ni", "4i", 0.2445, 0, 0.9168], ["Ir", "4i", 0.3291, 0, 0.2229]], "relaxed_in": "r²SCAN", "starting_structure": "a calculated one from the Alexandria database"}, "values": {"sites": {"Ir": {"isomer_shift_mm_per_s": 1.75, "quadrupole_splitting_mm_per_s": 1.88, "Vzz_1e21_V_per_m2": 12.2, "asymmetry": 0.09, "Vzz_axis": "at 85° to its shortest bond (to Ni)", "contact_hyperfine_field_T": null}}}, "ground_state": {"method": "r²SCAN", "program": "dft", "energy_above_hull_meV_per_atom": 33, "magnetic_order": "antiferromagnetic", "kind_of_order_is_decided_in_this_method": false}, "notes_on_the_results": {"notes": ["The parameters are for atoms at rest. Velocities are for the γ ray of 73 keV. The splitting has the sign of eQVzz, for the ground level's tabulated quadrupole moment Q of +751 mb (Stone, IAEA, INDC(NDS)-0833, 2021).", "At Ir the calculation gives a contact hyperfine field of size 2.4 T.", "By Löwdin's projections in the DFT code, Ir's d orbitals hold 8.13 electrons, and dxy + dx²−y² − (dxz + dyz)/2 − dz² is −0.29, with z along the axis of Vzz. These counts move charge from anions to cations, so they compare only between sites with like neighbours, and to about 0.03 electron. A positive imbalance makes Vzz more positive, but uneven p orbitals, which aren't counted, often outweigh it.", "The isomer shift is against Ir metal, from the density at the nucleus by a straight line that is fitted to the measured shifts of 7 sites. So few sites make the known error itself unsure, and five of them are complex ions, which we calculated in salts of our own choice.", "The remaining notes are on the crystal's structure and ground state.", "The magnetic order is undecided, since the lowest states are too close to rank with confidence. DFT often gives a metal weak moments that the real one lacks, so this one's may not be real."]}, "run_times": {"this_property": ["r²SCAN single point with electric field gradients (18 atoms, 540 k-points, spin-polarised): 3.1 min on 16 vCPUs (Intel Xeon).", "r²SCAN single point with electric field gradients on a coarser k-mesh as a check (18 atoms, 240 k-points, spin-polarised): 40 s on 16 vCPUs (Intel Xeon).", "r²SCAN single point (18 atoms, 288 k-points, spin-polarised): 89 s on 16 vCPUs (AMD EPYC).", "Together these used 84 vCPU-minutes."]}}